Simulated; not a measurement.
{"formula": "TiN", "space_group": "R3m", "property": "plasma frequency and Fermi velocity", "method": {"name": "r²SCAN", "program": "The DFT code and BoltzTraP2 26.3.1", "known_error": "In our tests on 28 metals, its plasma frequencies missed the measured ones by 13% in the median and were mostly too high, most of all in the magnets Fe and FeSn, at 1.7 and 2.6 times the measured."}, "notes": ["BoltzTraP2 interpolated the bands from 512 irreducible k-points. The sums over the Fermi surface are at 300 K, without spin–orbit coupling. The plasma frequency is Drude's, unscreened. All electrons are taken to have one mean free path λ, which isn't calculated. Correlations that make electrons heavier are left out."], "caution": "The crystal's structure or ground state is in some doubt; see the notes after the results.", "structure": {"cell": {"a": 2.945, "c": 15.333}, "sites": [["Ti", "3a", 0, 0, 0], ["Ti", "3a", 0, 0, 0.1763], ["N", "3a", 0, 0, 0.419], ["N", "3a", 0, 0, 0.5917]], "relaxed_in": "r²SCAN", "starting_structure": "a calculated one from the Alexandria database"}, "values": {"plasma_frequency_eV": 1.81, "rms_fermi_velocity_1e5_m_per_s": 2.59, "resistivity_times_mean_free_path_1e-16_ohm_m2": 41.2, "lowest_plasma_frequency_eV": 1.6, "highest_plasma_frequency_eV": 1.9, "resistivity_times_mean_free_path_along_best_axis_1e-16_ohm_m2": 36.6, "resistivity_times_mean_free_path_along_worst_axis_1e-16_ohm_m2": 54.9}, "measured": ["Measured on TiN (Fm-3m): plasma energy 7 eV."], "ground_state": {"method": "r²SCAN", "program": "dft", "energy_above_hull_meV_per_atom": 105, "magnetic_order": "none"}, "notes_on_the_results": {"notes": ["The plasma frequency is 1.90 eV in the ab plane and 1.60 along c, with a root mean square of 1.81. On their own k-mesh, these sums have 0.18 states per eV and atom at the Fermi level.", "The resistivity times λ is 36.6 × 10⁻¹⁶ Ω m² in the ab plane and 54.9 along c, with a harmonic mean of 41.2.", "The remaining notes are on the crystal's structure and ground state.", "The crystal lies 105 meV per atom above another structure of this formula, a measured one (COD 1100036) in space group Fm-3m.", "The ground state's bands, in r²SCAN, touch or overlap only slightly, and that functional can close a real gap."]}, "run_times": {"this_property": ["r²SCAN single point with band energies, 3 runs (4 atoms, 1,323 k-points): from 11 s (bands at 213 k-points) to 15 s (bands at 512 k-points) on 4 vCPUs (AMD EPYC), summing to 38 s.", "BoltzTraP2, band interpolation and Boltzmann transport, 2 runs (4 atoms, 3 bands): 4 s (213 irreducible k-points) and 4 s (512 irreducible k-points) on 4 vCPUs (AMD EPYC).", "Together these used 3.1 vCPU-minutes."]}}